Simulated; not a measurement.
{"material": "amorphous Si₈₈La₁₂ oxynitride with 75% N", "family": "silicate glasses and oxynitrides", "design": {"base": "Si", "second": "La", "second_percent": 12, "third": null, "third_percent": 0, "fourth": null, "fourth_percent": 0, "nitrogen": 75}, "nominal_atomic_percent": {"La": 4.98, "N": 43.89, "O": 14.63, "Si": 36.5}, "method": "One cell of this glass, which learned potentials quenched from the melt and DFT then relaxed. One cell's values scatter about the glass's. Springs kept the hot anions from pairing. So fast a quench leaves more disorder than a real glass has, and the composition may really crystallise or unmix. VASP then calculated the cells in r²SCAN+rVV10 at one k-point, without spin. A cell counts as relaxed if no force is over 0.15 eV/Å. A learned potential proposes how the ions follow a strain or a field, and directions in which it slides are pinned. That can leave one cell's modulus a fifth too high. The moduli are Voigt's averages, an upper bound. Neighbours are counted within 1.32 times the cation's usual distance to its three nearest anions, and their means are over the cations. The mean bond length averages each kind of bond's median. The formation energy is from the elements' crystals and molecules, whose runs had their own cutoff and k-meshes, with no correction. The electrons' responses are plain r²SCAN's. The spectrum is of independent electrons on a finer mesh, with the empty bands raised by HSE06's shift. Tauc's line is fitted where α is 30,000 to 200,000 per cm, and no gap is given where it ends well below the cells' lowest transitions. The index is at 633 nm, from ε∞ in a finite field, with that spectrum's dispersion.", "check_against_measurements": {"summary": "Against measurements on dense films and bulk glasses of oxides and oxynitrides, this method's mean error, and its root-mean-square error in a change, were: density 1% low and 5% (45 cases); Young's modulus 18% low and 21% (29 cases); index 1% high and 3% (34 cases); dielectric constant κ 3% low and 37% (76 cases); Tauc gap 13% low and 23% (31 cases, and 1 with no value). Over amorphous materials of all sorts, they were 1% high and 2% for 50 bond lengths, and 1% high and 13% for 53 coordination numbers. No formation energy or thermal conductivity was compared.", "properties": {"density": {"bar": "met", "least_change_taken_as_resolved": "12%"}, "Young's modulus": {"bar": "missed, with an error in a change of 21% (23% among films), against a bar of 11% and 64% for predicting no change", "least_change_taken_as_resolved": "26%"}, "refractive index": {"bar": "missed, with an error in a change of 4.1% among films, against a bar of 3.5% and 19% for predicting no change", "least_change_taken_as_resolved": "7%"}, "dielectric constant κ": {"bar": "missed, with an error in a change of 37% (45% among films), against a bar of 15% and 90% for predicting no change", "least_change_taken_as_resolved": "45%"}, "Tauc gap": {"bar": "missed, with an error in a change of 23%, against a bar of 9% and 39% for predicting no change", "least_change_taken_as_resolved": "26%"}, "mean bond length": {"bar": "missed, with an error in a change of 2.7% among films, against a bar of 2% and 22% for predicting no change", "least_change_taken_as_resolved": "4%"}, "mean coordination number": {"bar": "missed, with an error in a change of 13% (15% among films), against a bar of 10% and 69% for predicting no change", "least_change_taken_as_resolved": "17%"}}}, "atoms_in_the_cell": {"La": 5, "N": 45, "O": 14, "Si": 37}, "density_g_per_cm3": 3.542, "youngs_modulus_gpa": 156.41, "mean_coordination": 4.286, "mean_bond_length_angstrom": 1.877, "formation_energy_ev_per_atom": -1.587, "static_dielectric_constant": 11.538, "refractive_index": 2.0, "tauc_gap_ev": 4.348, "bulk_modulus_gpa": 125.487, "shear_modulus_gpa": 60.518, "electronic_dielectric_constant": 3.891, "hse06_gap_between_levels_at_gamma_ev": 3.903, "failures": [], "structure_from_the_learned_potential": {"cubic_cell_side_angstrom": 10.675, "positions_angstrom": {"La": [[7.354, 6.608, 3.347], [2.279, 7.813, 7.965], [5.339, 2.643, 9.438], [8.572, 10.248, 2.924], [0.45, 9.683, 10.482]], "N": [[5.264, 0.828, 8.029], [10.249, 8.233, 8.572], [3.739, 7.805, 1.663], [7.136, 0.762, 5.927], [3.267, 9.714, 9.261], [1.529, 1.637, 5.559], [4.189, 4.274, 8.312], [6.078, 7.814, 10.246], [5.125, 6.724, 7.506], [8.918, 2.49, 7.544], [8.38, 3.426, 10.167], [10.279, 4.832, 1.082], [7.936, 10.257, 8.365], [5.632, 4.741, 5.66], [1.832, 5.762, 2.658], [0.591, 9.692, 4.869], [8.042, 3.232, 5.026], [0.68, 2.88, 8.667], [0.301, 4.233, 6.094], [3.04, 1.676, 10.072], [7.695, 7.317, 8.02], [2.908, 4.117, 5.019], [2.274, 10.07, 1.08], [3.548, 6.609, 9.846], [4.718, 10.632, 1.088], [4.394, 4.242, 3.078], [8.444, 5.819, 5.79], [8.626, 9.57, 0.345], [1.243, 3.351, 3.176], [5.604, 9.093, 7.441], [9.344, 2.543, 2.306], [1.72, 5.543, 8.164], [3.0, 10.029, 6.607], [10.562, 0.163, 7.466], [7.159, 4.312, 2.657], [6.662, 7.702, 5.289], [3.086, 10.01, 3.564], [0.883, 7.311, 0.51], [9.72, 4.982, 3.665], [9.649, 5.235, 8.404], [9.086, 8.716, 6.177], [6.977, 4.307, 7.701], [8.746, 6.867, 10.525], [0.488, 2.362, 0.619], [6.605, 0.855, 3.029]], "O": [[3.931, 8.003, 5.312], [5.006, 2.201, 4.84], [2.399, 4.18, 10.403], [5.19, 10.226, 4.938], [9.275, 8.126, 3.652], [9.613, 1.07, 5.147], [0.221, 6.874, 5.347], [0.461, 0.48, 2.718], [6.995, 0.955, 0.149], [5.404, 5.54, 0.994], [7.15, 8.28, 1.923], [9.596, 0.956, 9.753], [1.186, 8.367, 2.785], [5.5, 2.679, 1.225]], "Si": [[1.476, 3.218, 5.283], [6.554, 10.627, 7.373], [3.002, 5.155, 9.206], [5.292, 7.838, 6.182], [9.441, 9.481, 7.676], [8.454, 1.875, 5.982], [7.95, 7.423, 6.317], [10.068, 5.44, 5.298], [5.329, 5.028, 7.392], [8.444, 3.912, 8.578], [7.626, 8.161, 0.382], [9.16, 6.89, 8.805], [8.495, 3.637, 3.379], [6.106, 7.743, 8.534], [7.319, 4.475, 5.987], [1.731, 2.708, 10.117], [4.05, 10.306, 7.878], [5.664, 4.189, 1.934], [8.16, 0.14, 9.994], [0.376, 4.828, 2.604], [4.657, 6.947, 0.351], [5.978, 0.922, 4.619], [1.417, 9.887, 3.349], [2.739, 4.459, 3.318], [4.577, 3.753, 4.756], [2.022, 7.294, 1.816], [10.183, 1.65, 8.333], [10.228, 8.335, 4.958], [10.246, 6.35, 0.421], [0.493, 4.482, 7.851], [3.655, 9.566, 1.96], [3.675, 9.671, 5.131], [9.575, 3.269, 0.627], [3.33, 0.116, 10.587], [0.403, 0.485, 5.807], [5.943, 1.067, 1.495], [0.384, 2.075, 2.293]]}}, "structure_relaxed_by_dft": {"cubic_cell_side_angstrom": 10.666, "positions_angstrom": {"La": [[7.352, 6.597, 3.341], [2.274, 7.805, 7.924], [5.335, 2.647, 9.438], [8.582, 10.225, 2.905], [0.474, 9.657, 10.448]], "N": [[5.254, 0.831, 8.04], [10.247, 8.216, 8.548], [3.742, 7.794, 1.664], [7.117, 0.769, 5.936], [3.245, 9.707, 9.268], [1.532, 1.634, 5.552], [4.198, 4.273, 8.321], [6.072, 7.813, 10.24], [5.113, 6.72, 7.494], [8.912, 2.479, 7.544], [8.351, 3.404, 10.163], [10.268, 4.827, 1.074], [7.929, 10.247, 8.36], [5.629, 4.732, 5.654], [1.832, 5.753, 2.656], [0.59, 9.686, 4.845], [8.036, 3.226, 5.027], [0.691, 2.88, 8.658], [0.295, 4.231, 6.088], [3.047, 1.681, 10.08], [7.683, 7.319, 8.012], [2.906, 4.106, 5.016], [2.269, 10.07, 1.105], [3.546, 6.611, 9.837], [4.713, 10.63, 1.106], [4.392, 4.246, 3.072], [8.434, 5.824, 5.776], [8.638, 9.56, 0.351], [1.234, 3.351, 3.188], [5.591, 9.09, 7.439], [9.337, 2.539, 2.306], [1.728, 5.543, 8.155], [2.989, 10.035, 6.612], [10.558, 0.16, 7.453], [7.151, 4.305, 2.655], [6.648, 7.704, 5.274], [3.08, 10.001, 3.566], [0.896, 7.291, 0.499], [9.704, 4.968, 3.662], [9.643, 5.226, 8.41], [9.075, 8.715, 6.159], [6.972, 4.308, 7.695], [8.732, 6.866, 10.522], [0.494, 2.368, 0.618], [6.626, 0.861, 3.035]], "O": [[3.908, 8.003, 5.318], [4.992, 2.192, 4.827], [2.41, 4.182, 10.401], [5.18, 10.215, 4.937], [9.272, 8.105, 3.636], [9.598, 1.06, 5.138], [0.232, 6.873, 5.337], [0.454, 0.486, 2.719], [6.996, 0.946, 0.154], [5.404, 5.53, 0.977], [7.138, 8.282, 1.927], [9.608, 0.942, 9.744], [1.178, 8.354, 2.77], [5.494, 2.677, 1.225]], "Si": [[1.467, 3.214, 5.273], [6.541, 10.62, 7.377], [3.005, 5.157, 9.202], [5.28, 7.838, 6.174], [9.432, 9.471, 7.663], [8.443, 1.869, 5.984], [7.934, 7.425, 6.306], [10.057, 5.439, 5.287], [5.324, 5.024, 7.382], [8.435, 3.901, 8.576], [7.623, 8.159, 0.383], [9.145, 6.881, 8.795], [8.483, 3.626, 3.38], [6.091, 7.738, 8.528], [7.317, 4.474, 5.98], [1.737, 2.711, 10.108], [4.03, 10.31, 7.889], [5.659, 4.189, 1.933], [8.167, 0.133, 9.987], [0.367, 4.827, 2.599], [4.655, 6.949, 0.349], [5.978, 0.917, 4.617], [1.417, 9.881, 3.318], [2.735, 4.455, 3.318], [4.57, 3.747, 4.751], [2.023, 7.277, 1.808], [10.188, 1.645, 8.324], [10.224, 8.332, 4.944], [10.239, 6.341, 0.408], [0.499, 4.478, 7.844], [3.659, 9.552, 1.973], [3.656, 9.677, 5.133], [9.561, 3.267, 0.626], [3.327, 0.121, 10.592], [0.407, 0.482, 5.796], [5.948, 1.066, 1.503], [0.38, 2.077, 2.285]]}}, "run_times": ["melt and quench on the learned potential PET-MAD-S 1.6 (with VASP's single points, to correct its pressure), 6 runs (99 to 101 atoms): 2,771 to 4,846 s each on 4 vCPUs (Intel Xeon).", "r²SCAN+rVV10 relaxation in VASP, 6 runs (99 to 101 atoms): 236 to 537 s each on 16 vCPUs (AMD EPYC, Intel Xeon).", "r²SCAN response to a field in VASP, 4 runs (99 to 101 atoms): 1,617 to 1,818 s each on 16 vCPUs (AMD EPYC, Intel Xeon).", "r²SCAN+rVV10 force constants in VASP, 4 runs (99 to 101 atoms): 341 to 1,579 s each on 16 vCPUs (AMD EPYC, Intel Xeon).", "r²SCAN+rVV10 elastic constants in VASP, 6 runs (99 to 101 atoms): 540 to 932 s each on 16 vCPUs (AMD EPYC, Intel Xeon).", "HSE06 levels in VASP, 4 runs (99 to 101 atoms): 170 to 197 s each on 16 vCPUs (AMD EPYC, Intel Xeon).", "r²SCAN optical spectrum in VASP, 4 runs (99 to 101 atoms): 353 to 782 s each on 16 vCPUs (AMD EPYC, Intel Xeon)."]}